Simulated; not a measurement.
{"formula": "Pb5Bi2Te2Se6", "space_group": "P-3m1", "property": "electric field gradients and quadrupole couplings", "method": {"name": "r²SCAN+rVV10", "program": "dft", "known_error": "In our tests on 74 crystals, 83 quadrupole couplings of various elements lay typically 10% from the measured ones, and within 25% four times in five, though small ones can be far off."}, "notes": ["The gradients are for atoms at rest. Vzz is the tensor's principal value of largest size. A coupling is the size of eQVzz/h, for the isotope's tabulated quadrupole moment Q (Stone, IAEA, INDC(NDS)-0833, 2021, and for Bi arXiv:2503.19488). A site's number counts its element's sites in the structure's order. The gradients are calculated with harder PAW data than usual, which can change the gradients at elements other than Bi by about a tenth.", "Spin–orbit coupling is left out, which can move the gradients at and beside Pb, Bi and Te. In our tests it moved some heavy elements' by next to nothing, and Bi's in Bi₂Se₃ by over half.", "The remaining notes are on the crystal's structure and ground state.", "The ground state's two gaps alone don't show whether spin–orbit coupling has inverted the bands.", "Without spin–orbit coupling, the gap in r²SCAN+rVV10 of a compound of Pb, Bi or Po can be far wider than the real one, as it is in PbTe and Bi₂Te₃.", "With spin–orbit coupling a gap in r²SCAN+rVV10 is usually too narrow, unless the bands are inverted, so it needn't be nearer the real one than the gap without."], "values": {"sites": {"Pb1": {"Vzz_1e21_V_per_m2": -0.121, "asymmetry": 0.0}, "Pb2": {"Vzz_1e21_V_per_m2": -0.133, "asymmetry": 0.0}, "Pb3": {"Vzz_1e21_V_per_m2": -0.018, "asymmetry": 0.0}, "Bi": {"Vzz_1e21_V_per_m2": 0.105, "asymmetry": 0.0, "Vzz_axis": "along c", "isotope": "209Bi", "quadrupole_coupling_size_MHz": 1.07, "highest_NQR_line_MHz": 0.179}, "Te": {"Vzz_1e21_V_per_m2": -3.41, "asymmetry": 0.0}, "Se1": {"Vzz_1e21_V_per_m2": 0.46, "asymmetry": 0.0}, "Se2": {"Vzz_1e21_V_per_m2": 1.66, "asymmetry": 0.0}, "Se3": {"Vzz_1e21_V_per_m2": 0.38, "asymmetry": 0.0}}}, "structure": {"cell": {"a": 4.329, "c": 28.005}, "sites": [["Pb", "1a", 0, 0, 0], ["Pb", "2d", "1/3", "2/3", 0.1271], ["Pb", "2d", "1/3", "2/3", 0.7457], ["Bi", "2c", 0, 0, 0.3834], ["Te", "2d", "1/3", "2/3", 0.5546], ["Se", "2c", 0, 0, 0.1905], ["Se", "2d", "1/3", "2/3", 0.3175], ["Se", "2d", "1/3", "2/3", 0.9365]], "relaxed_in": "r²SCAN+rVV10", "starting_structure": "a guess, made by putting other elements into another crystal's structure, and relaxing or resizing it with learned potentials"}, "ground_state": {"method": "r²SCAN+rVV10", "program": "dft", "energy_above_hull_meV_per_atom": 0, "magnetic_order": "none"}, "notes_on_the_results": {"notes": ["By Löwdin's projections, Bi's p orbital along the axis of Vzz holds 0.83 electrons, and the two across it 0.84 each on average. These counts move charge from anions to cations, so they compare only between sites with like neighbours, and to about 0.03 electron. In our tests an imbalance of under 0.2 electron followed the gradient poorly."]}, "run_times": {"this_property": ["r²SCAN+rVV10 single point with electric field gradients (15 atoms, 144 k-points, 800 eV cutoff): 50 s on 16 vCPUs (Intel Xeon).", "r²SCAN+rVV10 single point (15 atoms, 144 k-points): 21 s on 16 vCPUs (Intel Xeon).", "Together these used 19 vCPU-minutes."]}}